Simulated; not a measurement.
{"formula": "Ag2TeS3", "space_group": "Cc", "property": "point defect", "of": {"defect": "P on S's site", "site": ["S", "4a", 0.281, 0.128, 0.6375]}, "method": {"name": "r²SCAN supercell at one k-point, searched from several starting structures in PBEsol, corrected for its size, and set against HSE06's band edges", "program": "VASP 6.6.1, with our DFT code for the band edges and the permittivity, and pydefect 0.10.1 for the correction", "known_error": "Twenty-four acceptors' levels were 0.26 eV from measured ones on average, and mostly too deep; formation energies were 0.5 eV off for Schottky and Frenkel pairs, nearly all in halides, and a like calculation of neutral oxygen vacancies was 0.8 eV off."}, "notes": ["The remaining notes are on the crystal's structure and ground state.", "r²SCAN puts Cu's and Ag's filled d levels too high, so such a compound's gap is typically 0.6 to 1.1 eV too narrow, and can close."], "caution": "Some of these results are doubtful; see the notes after them.", "values": {"host_band_gap_eV": 2.27, "stable_charges": [2, 1, -1], "transition_levels": [{"charges": "+2/+1", "above_valence_band_eV": 0.28, "below_conduction_band_eV": 1.99}, {"charges": "+1/-1", "above_valence_band_eV": 0.78, "below_conduction_band_eV": 1.49}], "formation_energy_with_fermi_level_at_valence_band_top_eV": {"+2": 1.68, "+1": 1.96, "0": 2.85, "-1": 3.52}, "formation_energy_with_fermi_level_in_mid_gap_eV": 2.38, "growth_for_these_energies": {"favours_the_defect": "most", "chemical_potentials_from_elements_at_0_K_eV": {"P": -1.34, "S": -0.04}, "in_equilibrium_with": ["elemental Te", "solid Ag₇PS₆ from the Materials Project", "solid Ag₃PS₄ from the Materials Project"]}, "unpaired_electrons": {"+2": 1, "+1": 0, "-1": 0}}, "structure": {"cell": {"a": 6.832, "b": 11.562, "c": 7.987, "beta": 115.79}, "sites": [["Ag", "4a", 0, 0.0499, 0], ["Ag", "4a", 0.004, 0.2808, 0.455], ["Te", "4a", 0.0149, 0.3954, 0.9857], ["S", "4a", 0.2308, 0.2287, 0.1007], ["S", "4a", 0.2598, 0.4601, 0.6801], ["S", "4a", 0.281, 0.128, 0.6375]], "relaxed_in": "r²SCAN", "starting_structure": "a measured one from the Crystallography Open Database"}, "ground_state": {"method": "r²SCAN", "program": "our DFT code", "energy_above_hull_meV_per_atom": 0, "magnetic_order": "none"}, "notes_on_the_results": {"notes": ["Charges from +3 to −1 were calculated, in a supercell of 48 atoms whose images lie 11.4 Å apart. There, at one mean-value k-point, away from Γ, VASP relaxed 20 defect structures with PBEsol, and then, with r²SCAN, the best at each charge that the defect held. A relaxation stops, often at its first step in the second functional, once it is predicted to gain under 4 meV more in the first or 8 meV in the second, and that gain is counted. One that runs out of steps may have up to 50 meV left. The size correction (after Kumagai and Oba) uses a static permittivity of 10.0 to 14.6 by axis. Of three sites it is on the one that is lowest at a charge of −1, by 0.10 and 0.28 eV in PBEsol. Its other charges were started only there, and on another site its levels may differ.", "Aligned by the mean electrostatic potential, HSE06's valence-band top lies 0.47 eV below r²SCAN's, and its conduction-band bottom 0.23 eV above r²SCAN's, whose gap is 1.57 eV with the supercell's settings. These values leave out spin–orbit coupling, which narrows the ground state's gap by 0.04 eV. Unless it is said below, a deep level stays put while those edges move, so its depth changes by that edge's shift.", "The level (+1/−1) takes more than one electron at once (negative U), and there the charge 0 lies 0.12 eV higher.", "At a charge of −1, it has 1 Te at 2.41 Å and 3 Ag at 2.44 to 2.49 Å, where S had 1 Te at 2.40 Å and 3 Ag at 2.54 to 2.70 Å. At a charge of +1, it has 1 S at 2.19 Å, 2 Ag at 2.44 Å and 1 Te at 2.52 Å, where S had 1 Te at 2.40 Å and 3 Ag at 2.54 to 2.70 Å (of which 1 Ag is now 4.22 Å away), and lies 0.9 Å off the site, and one S atom has moved 0.8 Å towards the defect's site. At a charge of +2, with one unpaired electron and 66% of the atoms' spin on one P, one S and two Ag, it has 1 S at 2.10 Å, 2 Ag at 2.48 Å and 1 Te at 2.58 Å, where S had 1 Te at 2.40 Å and 3 Ag at 2.54 to 2.70 Å (of which 1 Ag is now 4.25 Å away), and lies 1.0 Å off the site, and one S atom has moved 0.8 Å towards the defect's site.", "The following capture's numbers are only for information, and aren't settled, since its level may in truth be shallow. At a charge of 0 the defect can capture an electron from the conduction-band bottom, which frees 1.61 eV. The atoms then rearrange, by 18.1 amu^½ Å in mass-weighted distance, and give 0.73 eV to phonons, so the emission peaks at 0.88 eV. Of that relaxation, 0.11 eV is the correction for the cell's size, mostly for the ions' polarisation beyond it. The motion and its forces are only those within the cell. An atom moves by 1.5 Å or more, so that distance is too long if a like site lies nearer. By the forces that set off that motion, the phonons' mean energy is 13 meV, and so the Huang–Rhys factor is 55. That makes the band 0.23 eV wide at half its height in the cold, and 0.46 eV at 300 K. The two states' parabolas cross 0.26 eV up, which is the classical barrier to capture without light. Any error in HSE06's gap passes into these energies. This capture is at the level (0/−1), 0.66 eV above the valence-band top and 1.61 eV below the conduction-band bottom. That isn't among the levels above, since the state at a charge of 0 misses being stable by 0.12 eV where it comes nearest. In that state, with one unpaired electron and 61% of the atoms' spin on one P, two S and two Ag, it has 1 S at 2.06 Å, 1 Te at 2.42 Å and 2 Ag at 2.47 to 2.54 Å, where S had 1 Te at 2.40 Å and 3 Ag at 2.54 to 2.70 Å (of which 1 Ag is now 3.97 Å away), and lies 1.5 Å off the site, and one Te atom has moved 1.1 Å off its site.", "That near the valence-band top, and at so high a charge, (+2/+1) may not lie in the gap at all, given the error of the correction for the cell's size.", "These numbers aren't settled, and are only for information. With the Fermi level at the valence-band top, the formation energy came out at 2.70 eV at a charge of +3.", "The level (+2/+1) lies inside r²SCAN's own valence band, and would leave the gap if it moved with that edge to HSE06's. Only the nearest neighbours are listed, so longer bonds may be left out."]}, "run_times": {"this_property": ["Our DFT code, r²SCAN single point (12 atoms, 36 k-points): 12 s on 4 vCPUs (Intel Xeon).", "Our DFT code, HSE06 single point with band energies (12 atoms, 36 k-points, bands at 3 k-points): 1.9 min on 16 vCPUs (Intel Xeon).", "Our DFT code, r²SCAN single point with band energies (12 atoms, 84 k-points, bands at 4 k-points): 25 s on 4 vCPUs (Intel Xeon).", "Our DFT code, r²SCAN DFPT Γ-point phonons, permittivity and Born charges with their ground state (12 atoms, 63 k-points, further k-points of its own for the field's response): 84 s on 16 vCPUs (AMD EPYC).", "pydefect, finite-size charge corrections, 28 runs: 2 to 4 s each on 4 vCPUs, summing to 83 s.", "Its runs, timed or not, include those on the perfect crystal, and any on an element, but not those behind its hull of competing phases."]}}